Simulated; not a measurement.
{"formula": "Ba2Y(BO3)2Cl", "space_group": "P2_1/m", "property": "band gap under pressure", "method": {"name": "r²SCAN, from cells of slightly less and more volume with the shape and atoms relaxed, at 0 K", "program": "dft", "known_error": "In our tests of r²SCAN on nine mostly stiff crystals without moments, the gap's dE/d ln V was on average 1.0 eV from the measured one and its dE/dP 7 meV per GPa, though a soft crystal's error per GPa can be many times that."}, "notes": ["The remaining notes are on the crystal's structure and ground state.", "The gap in r²SCAN is typically 20 to 30% too narrow, by our tests."], "caution": "Some of these results are doubtful; see the notes after them.", "values": {"gap_slope_with_pressure_meV_per_GPa": null, "gap_slope_with_log_volume_eV": null, "least_direct_gap_slope_with_log_volume_eV": null, "hydrostatic_bulk_modulus_GPa": 70.8}, "structure": {"cell": {"a": 6.436, "b": 5.308, "c": 11.31, "beta": 96.08}, "sites": [["Ba", "2e", 0.0923, 0.25, 0.2061], ["Ba", "2e", 0.3428, 0.25, 0.5751], ["Y", "2e", 0.3471, 0.25, 0.9131], ["B", "2e", 0.6237, 0.25, 0.2746], ["B", "2e", 0.7895, 0.25, 0.9269], ["O", "2e", 0.4758, 0.25, 0.3535], ["O", "2e", 0.9924, 0.25, 0.9059], ["O", "4f", 0.2913, 0.5278, 0.7624], ["O", "4f", 0.3247, 0.5303, 0.0656], ["Cl", "2e", 0.8509, 0.25, 0.5862]], "relaxed_in": "r²SCAN", "starting_structure": "a calculated one from the Materials Project"}, "ground_state": {"method": "r²SCAN", "program": "dft", "energy_above_hull_meV_per_atom": 0, "band_gap_eV": 4.76, "magnetic_order": "none"}, "notes_on_the_results": {"notes": ["With 2% less and more volume (steps of 0.02 in ln V), and the shape and atoms relaxed, the pressure changes by +1.48 and −1.35 GPa, which is a bulk modulus of 70.8 GPa. Each 1% of volume changes a by 0.20%, b by 0.20% and c by 0.57%, and the angles too.", "The r²SCAN gap changes by +24 meV when squeezed and by −43 meV when stretched. Those make no single slope. The squeezed side alone gives a dE/d ln V of −1.21 eV and the stretched side −2.13, and neither counts as a result.", "The least direct gap changes by +29 meV when squeezed and by −47 meV when stretched. Those make no single slope. The squeezed side alone gives a dE/d ln V of −1.43 eV and the stretched side −2.33, and neither counts as a result."]}, "run_times": {"this_property": ["r²SCAN relaxation in a fixed cell, 7 runs (24 atoms, 108 k-points): from 17 s (1 step) to 39 s (6 steps) on 16 vCPUs (AMD EPYC), summing to 3.3 min.", "r²SCAN single point with band energies, 3 runs (24 atoms, 24 k-points): from 9 s (bands at 33 k-points) to 10 s (bands at 55 k-points) on 16 vCPUs (AMD EPYC), summing to 28 s.", "Together these used 60 vCPU-minutes."]}}